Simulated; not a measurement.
{"formula": "FeI3Cl4", "space_group": "Imm2", "property": "refractive index and optical absorption", "method": {"name": "r²SCAN+U+rVV10 by independent particles, moved to HSE06's gap, without excitons, local fields, phonons or spin–orbit coupling", "program": "dft", "known_error": "We have no test on magnets, and in our tests on 54 other crystals with direct gaps over 1.2 eV, it missed the refractive index measured below the gap by 3% on average."}, "notes": ["In a magnet one shift for all transitions is crude, and those within an ion's own shell, which colour many such crystals, are missing. If p, d or f levels of I form a band edge, spin–orbit coupling mixes them, which can brighten a weak or forbidden transition, though not one that parity forbids, and can shrink the spread between polarisations.", "Spin–orbit coupling, which is left out, narrows the band gap by an estimated 0.09 eV, and may move the onsets by as much.", "The onsets share the error of HSE06's gap. In our tests on 44 magnetic insulators of 3d metals, HSE06 missed the measured gap, mostly an edge of absorption, by 0.7 eV on average, and was usually too wide.", "The remaining notes are on the crystal's structure and ground state.", "In our tests on five chlorides and bromides, the gap in r²SCAN with a U was up to 1.5 eV too narrow.", "r²SCAN+U+rVV10 can choose the wrong magnetic order, or give one to a crystal that really has none."], "caution": "Some of these results are doubtful; see the notes after them.", "structure": {"cell": {"a": 8.727, "b": 10.801, "c": 6.164}, "sites": [["Fe", "2a", 0, 0, 0], ["I", "2b", 0, 0.5, 0.1055], ["I", "4d", 0, 0.31, 0.3979], ["Cl", "4c", 0.2024, 0, 0.2063], ["Cl", "4d", 0, 0.1715, 0.7957]], "relaxed_in": "r²SCAN+U+rVV10 (U = 2.5 eV on Fe)", "starting_structure": "a calculated one from the Alexandria database"}, "values": {"refractive_index_at_long_wavelengths": 2.1, "electronic_permittivity": 4.42, "refractive_index_at_589_nm": 2.36, "refractive_index_at_589_nm_by_polarisation": {"along a": 1.89, "along b": 2.64, "along c": 2.47}, "birefringence_at_long_wavelengths": 0.516, "birefringence_at_589_nm": 0.752, "abbe_number": null, "onset_of_direct_absorption_at_1_per_μm_eV": 2.44, "onset_above_band_gap_eV": 0.45, "onset_of_direct_absorption_at_10_per_μm_eV": 2.73, "direct_absorption_at_589_nm_per_μm": 0.06, "efficiency_of_an_ideal_solar_cell_0.5_μm_thick_by_direct_absorption_percent": 13.6}, "ground_state": {"method": "r²SCAN+U+rVV10", "program": "dft", "energy_above_hull_meV_per_atom": 113, "magnetic_order": "antiferromagnetic"}, "notes_on_the_results": {"notes": ["Every transition is moved up by 0.75 eV, which makes the least direct gap 2.02 eV, as in HSE06. The band gap in HSE06 is 1.99 eV, and without phonons nothing is absorbed between the two.", "The transition across r²SCAN+U+rVV10's least direct gap is forbidden or nearly so: its Kane energy 2|p|²/m is under 0.01 eV. The first transition at that point whose mean Kane energy is 1 eV or more lies 2.25 eV higher.", "Direct absorption that is under 1 per μm, but can still matter in a thick piece, begins at the least direct gap of 2.02 eV.", "Some polarisation reaches 1 per μm at 2.20 eV, and at 2.52 eV all of them do, a spread of 0.32 eV. By axis, it is first reached at 2.20 eV along a, 2.42 eV along b and 2.25 eV along c. In between, the strongest absorption falls back to 0.54 per μm, at 2.40 eV.", "Up to 9 eV, the mean ε₂, smoothed by 0.1 eV, has peaks of 3.8 at 3.0 eV, 4.7 at 4.0 eV and 4.0 at 5.4 eV.", "Light of 589 nm lies above the direct gap, so the index there is the real part of a complex one, which we haven't tested and which can change fast with the wavelength. The mean index rises by 0.3424 from 656 to 486 nm, for an Abbe number of 4.0, which doesn't count, since the crystal absorbs at or near those wavelengths.", "Sunlight (AM1.5G) offers 14.8 mA/cm² above the band gap of 1.99 eV, of which a film 500 nm thick on a mirror, with no reflection at its front, absorbs 8.8. With only the radiative loss of a perfect absorber with that gap, a film's efficiency would be 13.6%."]}, "run_times": {"this_property": ["HSE06 single point with band energies (16 atoms, 18 k-points, bands at 7 k-points, spin-polarised): 80 s on 32 vCPUs (Intel Xeon).", "r²SCAN+U+rVV10 single point with independent-particle optics (16 atoms, 72 k-points, 36-point k-mesh for the optics, 204 bands, k·p interpolation between the k-points, spin-polarised): 2.5 min on 16 vCPUs (Intel Xeon).", "r²SCAN+U+rVV10 single point with independent-particle optics (16 atoms, 72 k-points, 1 k-point for the optics, 38 empty bands, spin-polarised): 99 s on 16 vCPUs (Intel Xeon).", "Together these used 1.8 vCPU-hours."]}}